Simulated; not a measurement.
{"material": "amorphous Ge₀.₇B₀.₃O₁.₈₅ on Si", "family": "amorphous insulators on silicon, germanium and other cubic channels", "design": {"channel": "Si", "host": "Ge", "guest": "B", "share": 0.3, "nitrogen": 0}, "what": "one periodic stack of amorphous Ge₀.₇B₀.₃O₁.₈₅ and Si(001), with two interfaces", "formula": "B14Ge32O101Si88", "method": "A stack is periodic, with two abrupt interfaces on Si(001), and has no native oxide, interlayer, hydrogen or fixed charge. The insulator has just enough extra anions to take the electrons of the faces' cut bonds. The insulator was melted and quenched between the faces by the learned potential PET-MAD, with every mass set to 25 u, under restraints that keep the channel whole, its back bonds free of anions, the anions apart and the film unpolarised. Then r²SCAN relaxed it for up to about eight steps at one k-point, with the channel's inner planes held, and lined up the two sides by the potentials at their atoms. The insulator's edges are medians over 6 cells of the glass alone, which PET-MAD quenched and r²SCAN relaxed. They are from PBE0 with 1/ε∞ of exact exchange, in one snapshot of PET-MAD's zero-point and 300 K vibrations. The channel's edges are HSE06's at r²SCAN's lattice, with the valence edge raised as spin–orbit coupling raises r²SCAN's. The code is our DFT code, but for the channel's lattice and spin–orbit shift and the glass's ε∞, which are VASP's.", "check_against_measurements": {"summary": "This method failed its check, against internal photoemission from one group on 12 channels and photoemission from seven groups on silicon. Between channels, a change in the insulator's conduction edge over the channel's valence edge was 0.68 eV off (root mean square), where 0.5 was allowed and predicting no change gives 0.70. A change of insulator was 0.69 eV off for electrons, against 0.64, and 0.87 for holes, against 0.92. Without silica, both were about twice as far off as predicting no change. Against internal photoemission, the conduction edges of insulators other than silica lay 0.5 eV too low on silicon, on average, and 0.5 eV too high on germanium. Barriers for holes were 0.7 eV too high on average, and Al₂O₃'s and HfO₂'s on silicon 0.9 to 2.3 eV too high. Nine of the alloy channels weren't compared, SiGe among them. The channel's gap, which the barrier for electrons subtracts, is unchecked, as are the density, the permittivity and the bonds.", "properties": {}}, "caveats": ["The potential feels no long-range field, and it sets where the ions near the interface end up, and so the interface's dipole. Melting eight pairs again in r²SCAN moved their mean barriers by up to 0.7 eV, and the standard errors leave that out.", "A stack has a gap if r²SCAN gives it over 0.3 eV at its one k-point. The others are averaged in, and the mean is unsound if they are the majority.", "By our own rule, a cell is partly crystallised if its cations' strongest Bragg peak is over half a perfect crystal's. Glassy ones have 0.15 to 0.4 of it, and some lie between.", "The hybrid's gaps of these glasses can miss those of real films by about 2 eV either way. Silica's is 9.9 eV against a measured 8.9 (Afanas'ev and Stesmans, 2000)."], "this_stack": {"electron_barrier_ev": null, "hole_barrier_ev": null, "r2scan_gap_at_one_k_point_ev": 0.152}, "mean_of_all_stacks": {"electron_barrier_ev": null, "hole_barrier_ev": null, "percent_with_a_gap": 20.0}, "partly_crystallised": false, "strongest_bragg_peak_of_the_cations": 0.224, "mean_atom_of_the_channel_faces": {"bonds_to_insulator_anions": 2.125, "bonds_to_insulator_cations": 0.0, "bonds_along_the_face": 0.0, "share_with_under_four_bonds": 0.0}, "largest_force_left_ev_angstrom": 0.073, "quench_ps": 15.3, "structure_from_learned_potential": {"lattice_angstrom": [[10.88, 0.0, 0.0], [0.0, 10.88, 0.0], [0.0, 0.0, 33.801]], "sites_fractional": [["Si", 0.0081, 0.9989, 0.3921], ["Si", 0.2393, 0.2729, 0.4017], ["Si", 0.9846, 0.4989, 0.3936], ["Si", 0.2558, 0.7818, 0.4008], ["Si", 0.4664, 0.9889, 0.4117], ["Si", 0.773, 0.3006, 0.4052], ["Si", 0.4625, 0.4652, 0.4038], ["Si", 0.7028, 0.7153, 0.4242], ["Si", 0.1195, 0.3807, 0.3559], ["Si", 0.3679, 0.127, 0.3659], ["Si", 0.1267, 0.8726, 0.3532], ["Si", 0.3696, 0.626, 0.3669], ["Si", 0.6187, 0.3792, 0.362], ["Si", 0.8702, 0.1393, 0.3648], ["Si", 0.6274, 0.87, 0.3727], ["Si", 0.8614, 0.6407, 0.3613], ["Si", 0.9953, 0.2493, 0.3204], ["Si", 0.2559, 0.0056, 0.3204], ["Si", 0.9947, 0.7449, 0.3195], ["Si", 0.2539, 0.5057, 0.3214], ["Si", 0.4978, 0.2461, 0.3233], ["Si", 0.7476, 0.9981, 0.3268], ["Si", 0.5022, 0.7515, 0.3264], ["Si", 0.7485, 0.5034, 0.322], ["Si", 0.125, 0.125, 0.2816], ["Si", 0.375, 0.375, 0.2816], ["Si", 0.125, 0.625, 0.2816], ["Si", 0.375, 0.875, 0.2816], ["Si", 0.625, 0.125, 0.2816], ["Si", 0.875, 0.375, 0.2816], ["Si", 0.625, 0.625, 0.2816], ["Si", 0.875, 0.875, 0.2816], ["Si", 0.0, 0.0, 0.2414], ["Si", 0.25, 0.25, 0.2414], ["Si", 0.0, 0.5, 0.2414], ["Si", 0.25, 0.75, 0.2414], ["Si", 0.5, 0.0, 0.2414], ["Si", 0.75, 0.25, 0.2414], ["Si", 0.5, 0.5, 0.2414], ["Si", 0.75, 0.75, 0.2414], ["Si", 0.125, 0.375, 0.2012], ["Si", 0.375, 0.125, 0.2012], ["Si", 0.125, 0.875, 0.2012], ["Si", 0.375, 0.625, 0.2012], ["Si", 0.625, 0.375, 0.2012], ["Si", 0.875, 0.125, 0.2012], ["Si", 0.625, 0.875, 0.2012], ["Si", 0.875, 0.625, 0.2012], ["Si", 0.0, 0.25, 0.1609], ["Si", 0.25, 0.0, 0.1609], ["Si", 0.0, 0.75, 0.1609], ["Si", 0.25, 0.5, 0.1609], ["Si", 0.5, 0.25, 0.1609], ["Si", 0.75, 0.0, 0.1609], ["Si", 0.5, 0.75, 0.1609], ["Si", 0.75, 0.5, 0.1609], ["Si", 0.125, 0.125, 0.1207], ["Si", 0.375, 0.375, 0.1207], ["Si", 0.125, 0.625, 0.1207], ["Si", 0.375, 0.875, 0.1207], ["Si", 0.625, 0.125, 0.1207], ["Si", 0.875, 0.375, 0.1207], ["Si", 0.625, 0.625, 0.1207], ["Si", 0.875, 0.875, 0.1207], ["Si", 0.9987, 0.9997, 0.0826], ["Si", 0.2483, 0.2538, 0.0828], ["Si", 0.9988, 0.5082, 0.0786], ["Si", 0.253, 0.7495, 0.0792], ["Si", 0.503, 0.997, 0.0794], ["Si", 0.748, 0.2531, 0.0806], ["Si", 0.5005, 0.5034, 0.0795], ["Si", 0.7544, 0.7522, 0.0781], ["Si", 0.1309, 0.3824, 0.042], ["Si", 0.3779, 0.134, 0.0443], ["Si", 0.1246, 0.88, 0.044], ["Si", 0.3853, 0.6346, 0.0366], ["Si", 0.6311, 0.3815, 0.0393], ["Si", 0.8787, 0.129, 0.0435], ["Si", 0.6305, 0.8768, 0.0365], ["Si", 0.8918, 0.6445, 0.0343], ["Si", 0.0229, 0.2355, 0.0054], ["Si", 0.2281, 0.0319, 0.0085], ["Si", 0.9609, 0.7795, 0.9758], ["Si", 0.2764, 0.4844, 0.0018], ["Si", 0.4783, 0.2751, 0.0028], ["Si", 0.776, 0.9954, 0.0011], ["Si", 0.5388, 0.7285, 0.9928], ["Si", 0.7457, 0.5225, 0.9997], ["O", 0.8341, 0.673, 0.5956], ["Ge", 0.2134, 0.1522, 0.5609], ["B", 0.1442, 0.2812, 0.6302], ["O", 0.6588, 0.729, 0.6795], ["B", 0.0912, 0.5134, 0.4672], ["O", 0.815, 0.0269, 0.5522], ["O", 0.1246, 0.1316, 0.993], ["O", 0.5403, 0.1259, 0.6577], ["Ge", 0.2515, 0.7262, 0.679], ["O", 0.1891, 0.5604, 0.4873], ["O", 0.4454, 0.1936, 0.8019], ["O", 0.3745, 0.227, 0.6876], ["O", 0.1807, 0.0487, 0.705], ["O", 0.9979, 0.4735, 0.9265], ["Ge", 0.8101, 0.9409, 0.8391], ["O", 0.688, 0.2718, 0.8206], ["O", 0.3331, 0.1566, 0.8628], ["O", 0.0066, 0.8936, 0.4903], ["Ge", 0.8907, 0.2903, 0.6237], ["O", 0.8954, 0.3859, 0.4072], ["O", 0.0729, 0.0699, 0.5641], ["O", 0.2672, 0.7449, 0.5386], ["Ge", 0.1717, 0.6149, 0.5356], ["O", 0.0488, 0.4212, 0.8242], ["O", 0.2028, 0.6108, 0.7941], ["O", 0.1915, 0.8694, 0.6654], ["O", 0.8948, 0.7049, 0.939], ["O", 0.9533, 0.8906, 0.8202], ["B", 0.6827, 0.3883, 0.8055], ["O", 0.5531, 0.3977, 0.6591], ["B", 0.3291, 0.2729, 0.7213], ["O", 0.1954, 0.5508, 0.8784], ["O", 0.0586, 0.6243, 0.6289], ["O", 0.1295, 0.0534, 0.9098], ["O", 0.3521, 0.0196, 0.6621], ["O", 0.2219, 0.5347, 0.9598], ["O", 0.6724, 0.2365, 0.9011], ["Ge", 0.0873, 0.275, 0.4874], ["Ge", 0.4134, 0.0153, 0.5083], ["Ge", 0.9337, 0.1324, 0.5466], ["O", 0.772, 0.2097, 0.6475], ["O", 0.4997, 0.8093, 0.8594], ["Ge", 0.5326, 0.7266, 0.7118], ["O", 0.23, 0.2325, 0.7409], ["Ge", 0.1909, 0.1795, 0.8848], ["O", 0.5661, 0.0579, 0.5269], ["O", 0.8702, 0.6692, 0.68], ["Ge", 0.8996, 0.5962, 0.6347], ["O", 0.7279, 0.0715, 0.9629], ["O", 0.5875, 0.7389, 0.4555], ["O", 0.9637, 0.2959, 0.9655], ["O", 0.0317, 0.2291, 0.6387], ["O", 0.0364, 0.8277, 0.8824], ["B", 0.2155, 0.1047, 0.7388], ["O", 0.1595, 0.6306, 0.7096], ["Ge", 0.1929, 0.9199, 0.9313], ["Ge", 0.696, 0.9715, 0.5217], ["O", 0.7155, 0.3222, 0.4505], ["O", 0.8124, 0.454, 0.9622], ["O", 0.7074, 0.5641, 0.4188], ["O", 0.3185, 0.4051, 0.8248], ["O", 0.4656, 0.0419, 0.4563], ["O", 0.3996, 0.3679, 0.7399], ["Ge", 0.8987, 0.74, 0.889], ["Ge", 0.853, 0.6004, 0.8065], ["O", 0.1325, 0.8261, 0.7577], ["O", 0.7853, 0.457, 0.8], ["Ge", 0.6343, 0.2536, 0.6681], ["B", 0.0104, 0.3198, 0.8454], ["O", 0.1624, 0.9267, 0.8364], ["O", 0.2159, 0.5061, 0.5715], ["O", 0.5101, 0.2101, 0.9611], ["O", 0.3681, 0.8773, 0.408], ["Ge", 0.9468, 0.7765, 0.5714], ["O", 0.4479, 0.0015, 0.8304], ["O", 0.35, 0.3697, 0.4082], ["O", 0.8881, 0.2665, 0.5725], ["O", 0.1714, 0.3941, 0.6468], ["O", 0.379, 0.3807, 0.9908], ["O", 0.8987, 0.3269, 0.8639], ["O", 0.5334, 0.0078, 0.9098], ["O", 0.0854, 0.2191, 0.8481], ["Ge", 0.6606, 0.4718, 0.4604], ["Ge", 0.4642, 0.863, 0.9075], ["O", 0.8077, 0.8181, 0.7251], ["Ge", 0.4314, 0.3492, 0.7947], ["O", 0.2505, 0.0469, 0.7723], ["O", 0.3879, 0.7779, 0.7008], ["Ge", 0.6114, 0.1258, 0.933], ["O", 0.687, 0.5511, 0.5042], ["O", 0.8227, 0.7348, 0.4536], ["O", 0.9582, 0.6168, 0.7677], ["Ge", 0.6074, 0.6964, 0.5063], ["O", 0.8795, 0.901, 0.9841], ["O", 0.0201, 0.6566, 0.5419], ["O", 0.6952, 0.8092, 0.5311], ["O", 0.4667, 0.6523, 0.5282], ["O", 0.6391, 0.6185, 0.9846], ["B", 0.4198, 0.1226, 0.6687], ["O", 0.8358, 0.0809, 0.8613], ["O", 0.0666, 0.5558, 0.4299], ["O", 0.7747, 0.8386, 0.8778], ["O", 0.2302, 0.224, 0.6075], ["O", 0.505, 0.7761, 0.9486], ["Ge", 0.1891, 0.4984, 0.8296], ["O", 0.757, 0.9833, 0.4733], ["Ge", 0.8754, 0.884, 0.4607], ["O", 0.9641, 0.1748, 0.4967], ["O", 0.9063, 0.617, 0.8556], ["O", 0.2925, 0.9753, 0.969], ["B", 0.4033, 0.1174, 0.8318], ["O", 0.0207, 0.4202, 0.4828], ["Ge", 0.7743, 0.2267, 0.8615], ["O", 0.4404, 0.8559, 0.5141], ["O", 0.5297, 0.5724, 0.7281], ["B", 0.4373, 0.8765, 0.8312], ["O", 0.2086, 0.3078, 0.916], ["B", 0.2421, 0.9786, 0.6775], ["O", 0.7218, 0.9618, 0.7968], ["O", 0.1043, 0.0305, 0.4276], ["Ge", 0.189, 0.5318, 0.6214], ["O", 0.8636, 0.4407, 0.6389], ["O", 0.5631, 0.8247, 0.7513], ["B", 0.9247, 0.4078, 0.9516], ["Ge", 0.7145, 0.8306, 0.7669], ["O", 0.0967, 0.8222, 0.9597], ["O", 0.3027, 0.6259, 0.6422], ["Ge", 0.2302, 0.8988, 0.7906], ["O", 0.5029, 0.4747, 0.4504], ["B", 0.3874, 0.7511, 0.5277], ["O", 0.356, 0.0869, 0.5531], ["O", 0.7391, 0.7109, 0.8004], ["O", 0.3038, 0.8514, 0.9017], ["Ge", 0.1055, 0.6675, 0.7567], ["B", 0.0503, 0.883, 0.8461], ["O", 0.1861, 0.7846, 0.4439], ["O", 0.3635, 0.8198, 0.8038], ["Ge", 0.5406, 0.426, 0.7105], ["O", 0.2476, 0.0091, 0.4938], ["O", 0.9009, 0.9118, 0.4106], ["O", 0.1692, 0.2544, 0.4434], ["O", 0.6408, 0.3004, 0.7201], ["Ge", 0.1469, 0.9268, 0.4659], ["Ge", 0.1572, 0.4599, 0.9194], ["O", 0.5678, 0.4334, 0.7947], ["O", 0.1909, 0.2722, 0.5264], ["B", 0.7778, 0.7393, 0.6942]]}, "structure_after_r2scan": {"lattice_angstrom": [[10.88, 0.0, 0.0], [0.0, 10.88, 0.0], [0.0, 0.0, 33.801]], "sites_fractional": [["Si", 0.005, 0.9952, 0.3916], ["Si", 0.2423, 0.2696, 0.4015], ["Si", 0.9869, 0.4909, 0.3953], ["Si", 0.2553, 0.7789, 0.4003], ["Si", 0.465, 0.9852, 0.4111], ["Si", 0.7712, 0.2977, 0.4049], ["Si", 0.461, 0.4657, 0.4031], ["Si", 0.6948, 0.7138, 0.4249], ["Si", 0.1194, 0.3757, 0.3559], ["Si", 0.3687, 0.1255, 0.3652], ["Si", 0.1285, 0.8735, 0.3535], ["Si", 0.3677, 0.6245, 0.3667], ["Si", 0.6175, 0.3774, 0.3624], ["Si", 0.8686, 0.1368, 0.3656], ["Si", 0.6274, 0.8662, 0.3717], ["Si", 0.8735, 0.6282, 0.3584], ["Si", 0.9925, 0.2469, 0.3207], ["Si", 0.2561, 0.0051, 0.3201], ["Si", 0.9973, 0.7485, 0.3192], ["Si", 0.2522, 0.504, 0.3216], ["Si", 0.4977, 0.246, 0.323], ["Si", 0.7479, 0.997, 0.3265], ["Si", 0.4999, 0.7496, 0.326], ["Si", 0.7451, 0.5002, 0.3217], ["Si", 0.125, 0.125, 0.2816], ["Si", 0.375, 0.375, 0.2816], ["Si", 0.125, 0.625, 0.2816], ["Si", 0.375, 0.875, 0.2816], ["Si", 0.625, 0.125, 0.2816], ["Si", 0.875, 0.375, 0.2816], ["Si", 0.625, 0.625, 0.2816], ["Si", 0.875, 0.875, 0.2816], ["Si", 0.0, 0.0, 0.2414], ["Si", 0.25, 0.25, 0.2414], ["Si", 0.0, 0.5, 0.2414], ["Si", 0.25, 0.75, 0.2414], ["Si", 0.5, 0.0, 0.2414], ["Si", 0.75, 0.25, 0.2414], ["Si", 0.5, 0.5, 0.2414], ["Si", 0.75, 0.75, 0.2414], ["Si", 0.125, 0.375, 0.2012], ["Si", 0.375, 0.125, 0.2012], ["Si", 0.125, 0.875, 0.2012], ["Si", 0.375, 0.625, 0.2012], ["Si", 0.625, 0.375, 0.2012], ["Si", 0.875, 0.125, 0.2012], ["Si", 0.625, 0.875, 0.2012], ["Si", 0.875, 0.625, 0.2012], ["Si", 0.0, 0.25, 0.1609], ["Si", 0.25, 0.0, 0.1609], ["Si", 0.0, 0.75, 0.1609], ["Si", 0.25, 0.5, 0.1609], ["Si", 0.5, 0.25, 0.1609], ["Si", 0.75, 0.0, 0.1609], ["Si", 0.5, 0.75, 0.1609], ["Si", 0.75, 0.5, 0.1609], ["Si", 0.125, 0.125, 0.1207], ["Si", 0.375, 0.375, 0.1207], ["Si", 0.125, 0.625, 0.1207], ["Si", 0.375, 0.875, 0.1207], ["Si", 0.625, 0.125, 0.1207], ["Si", 0.875, 0.375, 0.1207], ["Si", 0.625, 0.625, 0.1207], ["Si", 0.875, 0.875, 0.1207], ["Si", 0.0033, 0.9946, 0.0828], ["Si", 0.2491, 0.2515, 0.0832], ["Si", 0.9996, 0.5043, 0.0792], ["Si", 0.2504, 0.7509, 0.079], ["Si", 0.5051, 0.9941, 0.08], ["Si", 0.7495, 0.2494, 0.0809], ["Si", 0.5011, 0.4995, 0.0795], ["Si", 0.7562, 0.7473, 0.0789], ["Si", 0.1275, 0.3754, 0.0422], ["Si", 0.3742, 0.125, 0.0454], ["Si", 0.1121, 0.8653, 0.0405], ["Si", 0.38, 0.6279, 0.0372], ["Si", 0.6272, 0.3708, 0.0394], ["Si", 0.8776, 0.1205, 0.0444], ["Si", 0.631, 0.8697, 0.0374], ["Si", 0.8858, 0.6313, 0.0352], ["Si", 0.0213, 0.2245, 0.0065], ["Si", 0.224, 0.0216, 0.0105], ["Si", 0.9709, 0.7699, 0.9826], ["Si", 0.275, 0.4734, 0.0024], ["Si", 0.4735, 0.2633, 0.0043], ["Si", 0.7798, 0.9834, 0.0019], ["Si", 0.5381, 0.7168, 0.9963], ["Si", 0.7419, 0.5105, 0.0013], ["O", 0.8262, 0.658, 0.595], ["Ge", 0.2081, 0.1314, 0.5596], ["B", 0.128, 0.252, 0.6289], ["O", 0.6419, 0.6949, 0.6821], ["B", 0.0944, 0.5051, 0.4682], ["O", 0.8096, 0.0213, 0.5509], ["O", 0.1248, 0.124, 0.9932], ["O", 0.5247, 0.0932, 0.6533], ["Ge", 0.2358, 0.6884, 0.6819], ["O", 0.1919, 0.5534, 0.4883], ["O", 0.4381, 0.155, 0.8031], ["O", 0.3636, 0.1844, 0.6886], ["O", 0.1726, 0.0076, 0.7057], ["O", 0.9928, 0.4552, 0.9266], ["Ge", 0.7952, 0.9046, 0.8436], ["O", 0.6827, 0.2344, 0.8218], ["O", 0.3272, 0.1312, 0.8646], ["O", 0.0046, 0.8846, 0.4895], ["Ge", 0.8779, 0.2738, 0.6192], ["O", 0.8935, 0.3834, 0.4096], ["O", 0.0668, 0.0497, 0.5611], ["O", 0.2621, 0.7374, 0.5402], ["Ge", 0.1717, 0.6044, 0.5367], ["O", 0.0438, 0.3874, 0.8262], ["O", 0.1979, 0.5674, 0.7931], ["O", 0.1803, 0.8301, 0.6655], ["O", 0.898, 0.6863, 0.9458], ["O", 0.939, 0.8696, 0.8223], ["B", 0.6783, 0.3499, 0.8063], ["O", 0.5252, 0.3646, 0.6567], ["B", 0.32, 0.2287, 0.7227], ["O", 0.1941, 0.5213, 0.8783], ["O", 0.0522, 0.5991, 0.6305], ["O", 0.1221, 0.0263, 0.9111], ["O", 0.341, 0.9797, 0.6614], ["O", 0.2189, 0.5172, 0.9595], ["O", 0.6654, 0.2222, 0.9031], ["Ge", 0.0904, 0.2644, 0.4868], ["Ge", 0.4109, 0.0071, 0.507], ["Ge", 0.9325, 0.1197, 0.5429], ["O", 0.7497, 0.1923, 0.6371], ["O", 0.4995, 0.784, 0.8636], ["Ge", 0.5162, 0.6881, 0.7146], ["O", 0.2232, 0.1874, 0.7432], ["Ge", 0.1838, 0.1519, 0.8867], ["O", 0.5633, 0.0478, 0.526], ["O", 0.8566, 0.6479, 0.6786], ["Ge", 0.892, 0.5778, 0.6333], ["O", 0.727, 0.0604, 0.9642], ["O", 0.5792, 0.7359, 0.4558], ["O", 0.9583, 0.2813, 0.9665], ["O", 0.0128, 0.204, 0.6367], ["O", 0.0309, 0.7907, 0.8813], ["B", 0.2125, 0.0589, 0.7398], ["O", 0.1391, 0.5958, 0.7114], ["Ge", 0.1952, 0.9011, 0.9346], ["Ge", 0.6934, 0.9631, 0.5199], ["O", 0.712, 0.318, 0.4503], ["O", 0.8081, 0.4412, 0.9636], ["O", 0.7027, 0.5638, 0.4179], ["O", 0.3173, 0.3716, 0.8252], ["O", 0.4654, 0.0378, 0.4559], ["O", 0.3913, 0.3244, 0.7403], ["Ge", 0.8967, 0.7079, 0.8952], ["Ge", 0.8447, 0.5648, 0.8124], ["O", 0.124, 0.7869, 0.7615], ["O", 0.7795, 0.4214, 0.8034], ["Ge", 0.6154, 0.2248, 0.6616], ["B", 0.0051, 0.2848, 0.8468], ["O", 0.1492, 0.9029, 0.8365], ["O", 0.218, 0.4933, 0.5716], ["O", 0.5019, 0.1923, 0.9628], ["O", 0.3672, 0.874, 0.4087], ["Ge", 0.9247, 0.7586, 0.565], ["O", 0.4268, 0.9649, 0.8323], ["O", 0.3485, 0.3704, 0.408], ["O", 0.8923, 0.258, 0.5681], ["O", 0.1548, 0.3658, 0.6447], ["O", 0.3776, 0.3704, 0.9907], ["O", 0.8937, 0.2905, 0.8652], ["O", 0.5359, 0.9926, 0.9096], ["O", 0.0798, 0.1842, 0.8486], ["Ge", 0.6582, 0.4683, 0.4592], ["Ge", 0.465, 0.8483, 0.9106], ["O", 0.7908, 0.7772, 0.7291], ["Ge", 0.427, 0.3102, 0.7954], ["O", 0.2574, 0.9977, 0.771], ["O", 0.3692, 0.74, 0.706], ["Ge", 0.6068, 0.111, 0.9356], ["O", 0.6835, 0.5465, 0.5035], ["O", 0.8156, 0.7293, 0.4541], ["O", 0.9461, 0.5837, 0.7723], ["Ge", 0.6003, 0.6889, 0.5058], ["O", 0.8829, 0.8927, 0.983], ["O", 0.0183, 0.6356, 0.5445], ["O", 0.6906, 0.8013, 0.5304], ["O", 0.462, 0.6461, 0.5295], ["O", 0.6366, 0.6075, 0.9856], ["B", 0.4071, 0.0843, 0.667], ["O", 0.8104, 0.0445, 0.867], ["O", 0.0665, 0.5502, 0.4315], ["O", 0.7685, 0.8003, 0.8818], ["O", 0.2166, 0.1918, 0.6083], ["O", 0.5005, 0.7653, 0.9522], ["Ge", 0.1859, 0.4622, 0.8309], ["O", 0.7573, 0.977, 0.4721], ["Ge", 0.8749, 0.8761, 0.4591], ["O", 0.9654, 0.1638, 0.4936], ["O", 0.8961, 0.5829, 0.861], ["O", 0.292, 0.9658, 0.9708], ["B", 0.3924, 0.0834, 0.834], ["O", 0.0261, 0.4105, 0.4836], ["Ge", 0.7657, 0.1956, 0.8643], ["O", 0.433, 0.8471, 0.5127], ["O", 0.5109, 0.5312, 0.7273], ["B", 0.4268, 0.8399, 0.8358], ["O", 0.1995, 0.284, 0.916], ["B", 0.2316, 0.9389, 0.6775], ["O", 0.7039, 0.9196, 0.8012], ["O", 0.0979, 0.0281, 0.4282], ["Ge", 0.18, 0.5049, 0.6211], ["O", 0.8512, 0.4223, 0.6363], ["O", 0.5481, 0.7773, 0.7559], ["B", 0.9189, 0.3929, 0.9526], ["Ge", 0.6994, 0.7884, 0.7716], ["O", 0.0993, 0.7949, 0.9567], ["O", 0.2935, 0.5877, 0.6465], ["Ge", 0.2253, 0.8577, 0.7939], ["O", 0.5007, 0.4755, 0.4499], ["B", 0.3816, 0.7441, 0.528], ["O", 0.354, 0.0732, 0.5529], ["O", 0.7266, 0.6697, 0.8048], ["O", 0.3056, 0.84, 0.9031], ["Ge", 0.0928, 0.6298, 0.7596], ["B", 0.0382, 0.8549, 0.847], ["O", 0.1852, 0.7793, 0.4435], ["O", 0.3523, 0.7744, 0.8104], ["Ge", 0.5243, 0.3866, 0.7086], ["O", 0.2445, 0.0046, 0.4929], ["O", 0.9038, 0.898, 0.4091], ["O", 0.1793, 0.2471, 0.4443], ["O", 0.6323, 0.2657, 0.7139], ["Ge", 0.1441, 0.9214, 0.4649], ["Ge", 0.1518, 0.4376, 0.9207], ["O", 0.5652, 0.39, 0.7918], ["O", 0.1842, 0.2588, 0.5284], ["B", 0.7617, 0.7071, 0.6961]]}, "definitions": "The barrier for holes is the channel's valence edge less the insulator's, and that for electrons is the insulator's conduction edge less the channel's. By our own rule, the glass's valence edge passes over one filled level for every 20 anions, which in oxides usually puts it 0.2 to 0.7 eV under the highest, and with nitrogen can put it further. Its conduction edge passes over up to as many empty levels that are spread over fewer than ten atoms.", "notes_on_the_results": {"why_null": "Most of this design's stacks have no gap, so charge can cross their interfaces and pin the line-up. The mean barriers are left null, as are those of each stack with no gap."}, "run_times": ["r²SCAN and HSE06 on the channel's crystal in our DFT code (8 atoms): 26 s on 16 vCPUs (Intel Xeon).", "melt, quench and vibrations of the glass with PET-MAD, 6 runs (114 atoms): 2,451 to 2,650 s each on 4 vCPUs (AMD EPYC).", "r²SCAN relaxation of the glass in our DFT code, 6 runs (114 atoms): 265 to 439 s each on 16 vCPUs (AMD EPYC, Intel Xeon).", "levels of the glass in our DFT code, once with HSE06 and twice with dielectric-dependent PBE0, 6 runs (114 atoms): 340 to 924 s each on 16 vCPUs (AMD EPYC, Intel Xeon).", "melt and quench of the insulator on the channel with PET-MAD, 10 runs (235 atoms): 533 to 1,844 s each on 16 vCPUs (AMD EPYC, Intel Xeon).", "r²SCAN relaxation of the stack in our DFT code, 10 runs (235 atoms): 141 to 675 s each on 16 vCPUs (AMD EPYC, Intel Xeon)."]}